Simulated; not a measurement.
{"formula": "Rb2VCl3F", "space_group": "Immm", "property": "band gap", "method": {"name": "HSE06, without phonons or spin–orbit coupling", "program": "dft", "known_error": "In our tests on 44 magnetic insulators of 3d metals, HSE06 missed the measured gap, mostly an edge of absorption, by 0.7 eV on average, and was usually too wide."}, "notes": ["Whether the gap is direct is judged in the zone of the magnetic cell, which is twice as large as the crystal's primitive cell and folds its bands.", "Excitations within a partly filled d shell can absorb light far below this gap.", "The remaining notes are on the crystal's structure and ground state.", "r²SCAN+U+rVV10 can choose the wrong magnetic order, or give one to a crystal that really has none."], "values": {"band_gap_eV": 3.99, "gap_type": "indirect", "least_direct_gap_eV": 4.04, "sizes_of_the_largest_moments_within_atomic_spheres_μB": {"V": 2.25}}, "structure": {"cell": {"a": 4.187, "b": 5.027, "c": 16.407}, "sites": [["Rb", "4i", 0, 0, 0.3537], ["V", "2a", 0, 0, 0], ["Cl", "2d", 0.5, 0, 0.5], ["Cl", "4i", 0, 0, 0.1546], ["F", "2b", 0, 0.5, 0.5]], "relaxed_in": "r²SCAN+U+rVV10 (U = 1 eV on V)", "starting_structure": "a calculated one from the Alexandria database"}, "ground_state": {"method": "r²SCAN+U+rVV10", "program": "dft", "energy_above_hull_meV_per_atom": 23, "band_gap_eV": 2.84, "magnetic_order": "antiferromagnetic"}, "run_times": {"this_property": ["HSE06 single point with band energies (14 atoms, 24 k-points, bands at 3 k-points, spin-polarised): 29 s on 16 vCPUs (Intel Xeon)."]}}